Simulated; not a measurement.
{"formula": "Ba2NbMoN5", "space_group": "Cmc2_1", "property": "relaxed structure and formation energy", "method": {"name": "r²SCAN", "program": "dft", "known_error": "On compounds other than oxides and halides in our tests, it missed measured formation enthalpies by 0.06 eV per atom and volumes by 1.6% on average. Its competing phases and elements may have used any of our builds. Put on one zero, their energies agreed within 0.13 meV per atom in nine of ten, but about one magnetic run in fifty ended in another state."}, "notes": ["A learned potential took the relaxation's first steps, and DFT finished it. No distortion of lower symmetry was looked for, except any that an order of spins or orbitals brings, so the crystal may be unstable against one.", "The hull is built from a list of measured and predicted phases of these elements, in the same method. Most of those were relaxed by a learned potential and then loosely by DFT, which in a few left the potential's cell as it was.", "In our tests the cohesive energies of 22 transition metals missed by 0.4 eV per atom on average, and a compound carries its elements' errors in proportion.", "A label such as Ba1 counts that element's sites, in the structure's order.", "The formation energy is relative to bcc Ba, bcc Nb, bcc Mo and N₂ molecules.", "Our list of phases has no other structure of this formula, so none was compared.", "The gap in r²SCAN is typically 20 to 30% too narrow, by our tests."], "values": {"formation_energy_eV_per_atom": -0.99, "energy_above_hull_meV_per_atom": 40, "cohesive_energy_eV_per_atom": 5.44, "band_gap_eV": 1.83, "gap_is_direct": false, "least_direct_gap_eV": 2.06, "density_g_per_cm3": 5.87, "volume_Å3_per_atom": 16.76, "magnetic_order": "none", "dimensions_of_bonding": 3, "is_polar": true, "nearest_neighbours_Å": {"Mo–N": 1.76, "Nb–N": 1.82, "Ba–N": 2.74}, "neighbours": {"Ba1": "8 N at 2.74 to 3.16 Å", "Ba2": "7 N (4 at 2.75, 2 at 2.91 and 1 at 3.12 Å) [1 more N at 3.56 Å]", "Nb": "6 N (1 at 1.82, 2 at 2.05, 2 at 2.39 and 1 at 2.77 Å), 2 Mo at 3.15 Å and 2 Nb at 3.37 Å [NbN₆ octahedron, uneven bonds, angles 72 to 110°]", "Mo": "4 N (1 at 1.76, 1 at 1.86 and 2 at 1.94 Å), 2 Nb at 3.15 Å and 2 Mo at 3.37 Å [MoN₄ tetrahedron, uneven bonds, angles 103 to 121°]", "N1": "2 Mo at 1.94 Å (121° apart), 1 Nb at 2.77 Å and 1 Ba at 2.97 Å", "N2": "2 Nb at 2.05 Å (110° apart) and 3 Ba (1 at 2.81 and 2 at 2.91 Å)", "N3": "1 Mo at 1.86 Å, 2 Nb at 2.39 Å and 3 Ba (1 at 3.12 and 2 at 3.16 Å)", "N4": "1 Nb at 1.82 Å and 4 Ba (2 at 2.74 and 2 at 2.75 Å)", "N5": "1 Mo at 1.76 Å and 4 Ba (2 at 2.75 and 2 at 2.88 Å)"}, "shortest_distances_of_other_pairs_Å": {"Ba–Ba": 3.37, "Ba–Nb": 3.49, "Ba–Mo": 3.6}, "lowest_mixture_of_other_formulas": [{"formula": "BaNb2N4", "space_group": "Pa-3", "share_of_atoms": 0.389, "formation_energy_eV_per_atom": -1.197, "structure_is_from": "the Materials Project"}, {"formula": "Ba2Mo2N5", "space_group": "C2/m", "share_of_atoms": 0.375, "formation_energy_eV_per_atom": -0.863, "structure_is_by_analogy": true}, {"formula": "Ba3MoN4", "space_group": "Pbca", "share_of_atoms": 0.222, "formation_energy_eV_per_atom": -1.083, "structure_is_from": "the Materials Project"}, {"formula": "N2", "space_group": "Pa-3", "share_of_atoms": 0.014, "formation_energy_eV_per_atom": -0.016, "structure_is_from": "the Materials Project"}], "energy_above_that_mixture_meV_per_atom": 40}, "structure": {"cell": {"a": 3.371, "b": 15.643, "c": 11.441}, "sites": [["Ba", "4a", 0, 0.1156, 0], ["Ba", "4a", 0, 0.1364, 0.3561], ["Nb", "4a", 0, 0.214, 0.6424], ["Mo", "4a", 0, 0.4422, 0.2334], ["N", "4a", 0, 0.0371, 0.6547], ["N", "4a", 0, 0.2929, 0.0401], ["N", "4a", 0, 0.328, 0.279], ["N", "4a", 0, 0.328, 0.6726], ["N", "4a", 0, 0.4979, 0.3671]], "relaxed_in": "r²SCAN", "before_relaxation": {"source": "a calculated one from the Alexandria database", "space_group": "Cmc2_1", "cell": {"a": 3.415, "b": 15.736, "c": 11.554}, "sites": [["Ba", "4a", 0, 0.1161, 0], ["Ba", "4a", 0, 0.1365, 0.3544], ["Nb", "4a", 0, 0.2129, 0.6417], ["Mo", "4a", 0, 0.4417, 0.2342], ["N", "4a", 0, 0.0373, 0.6566], ["N", "4a", 0, 0.2938, 0.0399], ["N", "4a", 0, 0.327, 0.2803], ["N", "4a", 0, 0.3283, 0.6719], ["N", "4a", 0, 0.4979, 0.3685]]}}, "notes_on_the_results": {"notes": ["Through its 8 N, Ba1 shares faces with 2 Ba, edges with 4 Ba, 3 Nb and 2 Mo, and corners with 4 Ba, 3 Nb and 2 Mo. Through its 7 N, Ba2 shares faces with 2 Ba, edges with 4 Ba and 3 Nb, and corners with 4 Ba, 2 Nb and 3 Mo. Through its 6 N, Nb shares edges with 6 Ba, 2 Nb and 2 Mo, and corners with 5 Ba. Through its 4 N, Mo shares edges with 2 Ba and 2 Nb, and corners with 5 Ba and 2 Mo (Mo–N–Mo 121°).", "No moments survive from a start with parallel spins.", "The band gap is indirect, from a point near k = (0.3, 1, 0) to the zone-boundary point k = (0.5, 0.5, 0). The least direct gap lies at a point near k = (0.48, 0.61, 0). Here k is in the reciprocal axes of the conventional cell."]}, "run_times": {"relaxation_and_ground_state": ["The learned potential PET-MAD, first guess at the structure, which DFT may not use (18 atoms): 9 s on 4 vCPUs (AMD EPYC).", "r²SCAN single point, 2 runs (18 atoms): 28 s (144 k-points) and 34 s (40 k-points, spin-polarised) on 4 vCPUs (AMD EPYC).", "r²SCAN relaxation (18 atoms, 40 k-points, 9 steps): 15 s on 16 vCPUs (AMD EPYC).", "r²SCAN single point with band energies, 2 runs (18 atoms, 40 k-points): 11 s (bands at 40 k-points) and 16 s (bands at 67 k-points) on 16 vCPUs (AMD EPYC).", "r²SCAN single point with band energies (18 atoms, 40 k-points, bands at 11 k-points): 17 s on 4 vCPUs (AMD EPYC).", "Together these used 17 vCPU-minutes."]}}